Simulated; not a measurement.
{"formula": "Mg3ZnO4", "space_group": "Pm-3m", "property": "point defect", "of": {"defect": "Zn vacancy"}, "method": {"name": "HSE06 supercell at one k-point, with the atoms held where r²SCAN left them after a search in PBEsol, and corrected for its size", "program": "VASP 6.6.1, with our DFT code for the band gap and the permittivities, and pydefect 0.10.1 for the correction", "known_error": "This sort of defect wasn't checked systematically, but donors' levels deeper than 0.1 eV were 0.3 eV from measured ones on average, and anion vacancies' 0.5 eV; it binds localised holes less deeply than our study in r²SCAN, by up to 2 eV in the widest gaps."}, "notes": ["At a charge of 0 or above, the vacancy's holes can bond the anions around it in many ways. So further starting structures brought those anions together, or moved one towards the empty site. The most promising new structures, if any, were also relaxed in r²SCAN, and count where it finds them clearly lower. A still lower one isn't ruled out.", "The remaining notes are on the crystal's structure and ground state.", "The gap in r²SCAN is typically 20 to 30% too narrow, by our tests."], "caution": "Some of these results are doubtful; see the notes after them.", "values": {"host_band_gap_eV": 4.2, "stable_charges": null, "transition_levels": [{"charges": "0/-1", "above_valence_band_eV": null, "below_conduction_band_eV": null}, {"charges": "-1/-2", "above_valence_band_eV": null, "below_conduction_band_eV": null}]}, "structure": {"cell": {"a": 4.223}, "sites": [["Mg", "3c", 0, 0.5, 0.5], ["Zn", "1a", 0, 0, 0], ["O", "1b", 0.5, 0.5, 0.5], ["O", "3d", 0.5, 0, 0]], "relaxed_in": "r²SCAN", "starting_structure": "a calculated one from the Materials Project"}, "ground_state": {"method": "r²SCAN", "program": "our DFT code", "energy_above_hull_meV_per_atom": 22, "magnetic_order": "none"}, "notes_on_the_results": {"notes": ["Charges from +2 to −2 were calculated, in a supercell of 96 atoms whose images lie 10.3 Å apart. There, at one mean-value k-point, away from Γ, VASP relaxed 19 defect structures with PBEsol, and then, with r²SCAN, the best at each charge that the defect held. A relaxation stops, often at its first step in the second functional, once it is predicted to gain under 4 meV more in the first or 8 meV in the second, and that gain is counted. One that runs out of steps may have up to 50 meV left. The size correction (after Kumagai and Oba) uses a static permittivity of 12.3.", "VASP then ran HSE06 on two of the defect's structures and on the perfect cell, with the atoms held. Those are the states that were stable in r²SCAN or might become so, and the hybrid hasn't tested any other charge. The valence-band top is the perfect cell's highest level, moved by r²SCAN's step from its k-point to the true top, and the gap of 4.2 eV is HSE06's by our DFT code.", "As the Fermi level rises through the gap, the defect's charge seems to go from 0 to −1, then −2. (0/−1) isn't settled: at a charge of 0, a further hole may well be held like the one before it, but this method can't show by how much. (−1/−2) isn't settled: at a charge of −1, the study in r²SCAN, with self-interaction taken out, traps its hole, and the hybrid binds it less than that study does, and by under 0.6 eV if at all, on a structure from that study. It isn't known whether the defect can turn positive.", "Counting from the valence-band top, the study from r²SCAN's energies, in the same gap, has (0/−1) not settled; (−1/−2) at 0.98 eV. That study's energy at a charge of −1 isn't plain r²SCAN's, whose self-interaction tends to spread a carrier. The trapped hole's energy is taken from its orbital, as calculated in the same structure without that carrier.", "At a charge of −2, its 6 nearest O (at first 2.11 Å away) move about 0.1 Å outwards.", "With self-interaction taken out, the study in r²SCAN traps a hole 0.98 eV from the valence-band top, at a charge of −1. Methods can differ by half an eV or more on such a carrier, even on one structure.", "These further numbers aren't settled. A state at a charge of −1 isn't counted, since a carrier is bound less than in r²SCAN with its self-interaction taken out. If it is counted, then by HSE06's own states, at −1 and −2, (−1/−2) lies 0.44 eV above the valence-band top. The energy of so spread a hole depends on the cell. At its one k-point, the perfect crystal's highest filled level lies 0.23 eV below the valence-band top, and the hole gains up to 0.14 eV by exchange with itself.", "HSE06 often makes so wide a gap too narrow, by a few tenths of an eV or, in the widest, by over 2 eV, so levels may lie further from one edge or both than is given, and one just inside the true gap may be missed."]}, "run_times": {"this_property": ["Our DFT code, r²SCAN single point (8 atoms, 128 k-points): 4 s on 4 vCPUs (AMD EPYC).", "Our DFT code, HSE06 single point with band energies (8 atoms, 5×5×5 k-mesh, bands at 1 k-point): 11 s on 16 vCPUs (AMD EPYC).", "Our DFT code, r²SCAN single point with band energies (8 atoms, 256 k-points, bands at 4 k-points): 3 s on 4 vCPUs (Intel Xeon 6975P-C).", "Our DFT code, r²SCAN DFPT Γ-point phonons, permittivity and Born charges with their ground state (8 atoms, 128 k-points, further k-points of its own for the field's response): 25 s on 4 vCPUs (Intel Xeon 6975P-C).", "pydefect, finite-size charge corrections, 24 runs: 2 to 5 s each on 4 vCPUs, summing to 62 s.", "Its runs, timed or not, include those on the perfect crystal, and the semilocal search for the defect's structures."]}}